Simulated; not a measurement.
{"formula": "C12H14O7", "space_group": "P2_1", "property": "orbital make-up of the electronic states", "method": {"name": "r²SCAN+rVV10, with Löwdin's projections of the states", "program": "our DFT code", "known_error": "In our tests on 61 crystals, our DFT code and VASP agreed within 0.05 eV on a centre and 1 point on a share nine times in ten, but another choice of orbitals often changes a share by 10 to 60% of itself, and typically moves a centre by 0.1 eV, or by 0.3 for an early metal's d and 0.7 for a metal's p."}, "notes": ["Our DFT code projects the states on free atoms' orbitals, made orthogonal by Löwdin's method, and our own script averages over energy, so counts and shares are approximate.", "A shell's centre is the mean energy of the middle 80% of its filled states, over all its element's atoms, and its marks are the means around their 10% and 90% points. Its count includes its share of the bonds, so a formally empty shell has one too.", "What a shell has below the lowest energy that is counted, as in the 2s bands of N, O and F, is left out, so its count can be short.", "Energies are from the valence-band top, and states are counted down to −12 eV. A shell may have gaps between its marks, so its centre is a mean and needn't be a level. Weight in a distant band can pull a mark far out, and the centre too.", "The shares of the highest filled and the lowest empty state are means over any states that are degenerate with them. Those within 0.3 eV can differ, since a flatter band nearby can outweigh that state.", "The rest of the states lies in shells that aren't named, such as most elements' outer s, or in no orbital, as between the atoms.", "The remaining notes are on the crystal's structure and ground state.", "In a crystal of molecules, the gap in r²SCAN+rVV10 was typically 35 to 45% narrower than by G₀W₀ in our tests."], "values": {"filled_shells": {"C 2p": {"electrons_per_atom": 2.5, "centre_eV": -5.43, "lower_mark_eV": -9.1, "upper_mark_eV": -2.0}, "H 1s": {"electrons_per_atom": 0.7, "centre_eV": -5.19, "lower_mark_eV": -9.1, "upper_mark_eV": -2.4}, "O 2p": {"electrons_per_atom": 4.3, "centre_eV": -4.21, "lower_mark_eV": -8.3, "upper_mark_eV": -1.3}}, "shares_within_0.3_eV_of_the_valence_band_top_percent": {"C 2p": 67, "O 2p": 24, "H 1s": 6, "the rest": 3}, "shares_within_0.3_eV_of_the_conduction_band_bottom_percent": {"C 2p": 53, "O 2p": 36, "H 1s": 4, "the rest": 7}, "shares_of_the_highest_filled_state_percent": {"C 2p": 65, "O 2p": 26, "H 1s": 6, "the rest": 3}, "shares_of_the_lowest_empty_state_percent": {"C 2p": 52, "O 2p": 35, "H 1s": 6, "the rest": 7}}, "structure": {"cell": {"a": 6.542, "b": 10.175, "c": 8.481, "beta": 89.8}, "sites": [["C", "2a", 0.0028, 0, 0.4715], ["C", "2a", 0.0245, 0.4809, 0.8549], ["C", "2a", 0.0949, 0.3729, 0.5898], ["C", "2a", 0.1067, 0.0629, 0.2132], ["C", "2a", 0.1213, 0.9843, 0.6281], ["C", "2a", 0.1343, 0.3757, 0.767], ["C", "2a", 0.2371, 0.1603, 0.1308], ["C", "2a", 0.2644, 0.8348, 0.8087], ["C", "2a", 0.3105, 0.3765, 0.5157], ["C", "2a", 0.3235, 0.5108, 0.434], ["C", "2a", 0.3304, 0.6099, 0.1849], ["C", "2a", 0.3647, 0.3829, 0.7845], ["H", "2a", 0.0085, 0.2866, 0.5554], ["H", "2a", 0.044, 0.4859, 0.9813], ["H", "2a", 0.0933, 0.2799, 0.8168], ["H", "2a", 0.1979, 0.2612, 0.1637], ["H", "2a", 0.1936, 0.8832, 0.9094], ["H", "2a", 0.2241, 0.1481, 0.0037], ["H", "2a", 0.2239, 0.688, 0.218], ["H", "2a", 0.2604, 0.7286, 0.8223], ["H", "2a", 0.3137, 0.5844, 0.0613], ["H", "2a", 0.3447, 0.2954, 0.4362], ["H", "2a", 0.3969, 0.1443, 0.1628], ["H", "2a", 0.4199, 0.8711, 0.7952], ["H", "2a", 0.4672, 0.5627, 0.4562], ["H", "2a", 0.4869, 0.6419, 0.2063], ["O", "2a", 0.1433, 0.0636, 0.3734], ["O", "2a", 0.1486, 0.8598, 0.6667], ["O", "2a", 0.1656, 0.5872, 0.504], ["O", "2a", 0.1838, 0.0778, 0.7018], ["O", "2a", 0.2908, 0.4925, 0.2731], ["O", "2a", 0.4565, 0.3739, 0.6419], ["O", "2a", 0.4615, 0.3919, 0.9043]], "relaxed_in": "r²SCAN+rVV10", "starting_structure": "a measured one from the Crystallography Open Database"}, "ground_state": {"method": "r²SCAN+rVV10", "program": "our DFT code", "energy_above_hull_meV_per_atom": 261, "magnetic_order": "none"}, "notes_on_the_results": {"notes": ["The remaining notes are on the crystal's structure and ground state.", "Its volume ends 6% smaller than in the measured structure from which it began. The calculation leaves out thermal and zero-point expansion."]}, "run_times": {"this_property": ["Our DFT code, r²SCAN+rVV10 single point with density of states (66 atoms, 36 k-points, 378-point k-mesh for the density of states): 3.4 min on 16 vCPUs (AMD EPYC)."]}}